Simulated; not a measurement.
{"formula": "Hf6Sn2C", "space_group": "Fm-3m", "property": "relaxed structure and formation energy", "method": {"name": "r²SCAN", "program": "dft", "known_error": "On alloys and other crystals with few anions or none in our tests, it missed measured formation enthalpies by 0.05 eV per atom and volumes by 1.5% on average. Its competing phases and elements may have used any of our builds. Put on one zero, their energies agreed within 0.13 meV per atom in nine of ten, but about one magnetic run in fifty ended in another state."}, "notes": ["A learned potential took the relaxation's first steps, and DFT finished it. No distortion of lower symmetry was looked for, except any that an order of spins or orbitals brings, so the crystal may be unstable against one.", "The values with spin–orbit coupling rest on a further run, with no atom moved. All the others leave it out.", "The hull is built from a list of measured and predicted phases of these elements, in the same method. Most of those were relaxed by a learned potential and then loosely by DFT, which in a few left the potential's cell as it was.", "In our tests the cohesive energies of 22 transition metals missed by 0.4 eV per atom on average, and a compound carries its elements' errors in proportion.", "Our list of phases has no other structure of this formula, so none was compared.", "r²SCAN puts grey tin, the reference for Sn, about 0.1 eV per atom too far below white tin, the metal (against the real difference in Mehl et al., arXiv:2010.07168). So a metal's formation energy can be about 0.1 eV too high for each Sn atom, as our fit to measured intermetallics also finds, with a wide scatter. That changes its energy above the hull only where elemental Sn is a competing phase."], "caution": "Some of these results are doubtful; see the notes after them.", "values": {"formation_energy_eV_per_atom": -0.435, "energy_above_hull_meV_per_atom": 93, "cohesive_energy_eV_per_atom": 6.25, "band_gap_eV": 0.0, "states_at_fermi_level_per_eV_per_atom": 0.11, "unenhanced_sommerfeld_coefficient_mJ_per_K2_per_mol_of_atoms": 0.26, "density_g_per_cm3": 12.39, "volume_Å3_per_atom": 19.66, "magnetic_order": "none", "formation_energy_with_spin_orbit_eV_per_atom": -0.437, "band_gap_with_spin_orbit_eV": 0.0, "states_at_fermi_level_with_spin_orbit_per_eV_per_atom": 0.13, "dimensions_of_bonding": 3, "is_polar": false, "nearest_neighbours_Å": {"Hf–C": 2.28, "Hf–Sn": 3.15}, "neighbours": {"Hf": "1 C at 2.28 Å, 8 Hf (4 at 3.07 and 4 at 3.23 Å) and 4 Sn at 3.15 Å", "Sn": "12 Hf at 3.15 Å [cuboctahedron]", "C": "6 Hf at 2.28 Å [CHf₆ octahedron]"}, "lowest_mixture_of_other_formulas": [{"formula": "Hf3SnC", "space_group": "Cmcm", "share_of_atoms": 0.556, "formation_energy_eV_per_atom": -0.719, "structure_is_from": "OQMD"}, {"formula": "Hf5Sn3", "space_group": "P6_3/mcm", "share_of_atoms": 0.296, "formation_energy_eV_per_atom": -0.433, "structure_is_from": "the Materials Project"}, {"formula": "Hf", "share_of_atoms": 0.148}], "energy_above_that_mixture_meV_per_atom": 93}, "structure": {"cell": {"a": 8.912}, "sites": [["Hf", "24e", 0.2562, 0, 0], ["Sn", "8c", 0.25, 0.25, 0.25], ["C", "4a", 0, 0, 0]], "relaxed_in": "r²SCAN", "before_relaxation": {"source": "a calculated one from the Alexandria database", "space_group": "Fm-3m", "cell": {"a": 8.95}, "sites": [["Hf", "24e", 0.2559, 0, 0], ["Sn", "8c", 0.25, 0.25, 0.25], ["C", "4a", 0, 0, 0]]}}, "notes_on_the_results": {"notes": ["The states at the Fermi level are averaged over about 0.1 eV. Its bands overlap so little that this average may be what gives it most of them, so they and the Sommerfeld coefficient are only rough.", "The formation energy is relative to hcp Hf, grey Sn and graphite.", "No lower state came from starting with parallel spins.", "It has no gap, as the valence and conduction bands overlap, by at least 0.07 eV.", "With spin–orbit coupling it has no gap, as the valence and conduction bands overlap by at least 0.09 eV. Without it there is none, as they overlap by at least 0.07 eV. The two overlaps come from different k-points, so a change in them needn't all be the coupling's.", "Its bands, in r²SCAN, touch or overlap only slightly, and that functional can close a real gap."]}, "run_times": {"relaxation_and_ground_state": ["The learned potential PET-MAD, first guess at the structure, which DFT may not use (9 atoms): 18 s on 4 vCPUs (AMD EPYC).", "r²SCAN single point, 5 runs (9 atoms): from 9 s (6×6×6 k-mesh, light settings) to 25 s (8×8×8 k-mesh) on 4 vCPUs (Intel Xeon), summing to 1.7 min.", "r²SCAN relaxation (9 atoms, 6×6×6 k-mesh, 5 steps): 32 s on 4 vCPUs (Intel Xeon).", "r²SCAN single point with band energies, 3 runs (9 atoms, 7×7×7 k-mesh): from 11 s (bands at 10 k-points) to 46 s (bands at 69 k-points) on 4 vCPUs (Intel Xeon), summing to 78 s.", "r²SCAN single point with band energies (9 atoms, 7×7×7 k-mesh, bands at 146 k-points): 5 s on 16 vCPUs (AMD EPYC).", "r²SCAN single point with density of states (9 atoms, 5×5×5 k-mesh, 10×10×10 k-mesh for the density of states): 23 s on 4 vCPUs (Intel Xeon).", "r²SCAN+SOC single point with density of states (9 atoms, 5×5×5 k-mesh, 10×10×10 k-mesh for the density of states): 30 s on 16 vCPUs (AMD EPYC).", "r²SCAN+SOC single point with band energies (9 atoms, 5×5×5 k-mesh, bands at 8 k-points): 37 s on 4 vCPUs (Intel Xeon).", "Together these used 29 vCPU-minutes."]}}